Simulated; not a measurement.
{"formula": "Ca2Al2Hf2O9", "space_group": "Pbcn", "property": "point defect", "of": {"defect": "Sc on Hf's site"}, "method": {"name": "HSE06 supercell at one k-point, with the atoms held where r²SCAN left them after a search in PBEsol, and corrected for its size", "program": "VASP 6.6.1, with our DFT code for the band gap and the permittivities, and pydefect 0.10.1 for the correction", "known_error": "Only two deep acceptors' levels were checked, which were 0.06 and 0.13 eV deeper than measured; it binds localised holes less deeply than our study in r²SCAN, by up to 2 eV in the widest gaps."}, "notes": ["Charges from +3 to −1 were calculated, in a supercell of 120 atoms whose images lie 10.6 Å apart. There, at one mean-value k-point, away from Γ, VASP relaxed 17 defect structures with PBEsol, and then, with r²SCAN, the best at each charge that the defect held. A relaxation stops, often at its first step in the second functional, once it is predicted to gain under 4 meV more in the first or 8 meV in the second, and that gain is counted. One that runs out of steps may have up to 50 meV left. The size correction (after Kumagai and Oba) uses a static permittivity of 10.1 to 13.8 by axis.", "Where Sc has a partly filled d or f shell, its levels are less sure, since its structures and spins come from semilocal functionals, and a hybrid too can misplace such a shell.", "Only the nearest neighbours are listed, so longer bonds may be left out.", "The remaining notes are on the crystal's structure and ground state.", "The gap in r²SCAN is typically 20 to 30% too narrow, by our tests."], "caution": "Some of these results are doubtful; see the notes after them.", "structure": {"cell": {"a": 9.074, "b": 5.53, "c": 14.904}, "sites": [["Ca", "8d", 0.0643, 0.1392, 0.1442], ["Al", "8d", 0.1586, 0.3073, 0.528], ["Hf", "8d", 0.1537, 0.3587, 0.8326], ["O", "4c", 0, 0.4816, 0.25], ["O", "8d", 0.0125, 0.2318, 0.9266], ["O", "8d", 0.1636, 0.3108, 0.4095], ["O", "8d", 0.1645, 0.0309, 0.7724], ["O", "8d", 0.2279, 0.4227, 0.0723]], "relaxed_in": "r²SCAN", "starting_structure": "a guess, made by putting other elements into another crystal's structure, and relaxing or resizing it with learned potentials"}, "values": {"host_band_gap_eV": 6.84, "stable_charges": null, "transition_levels": [{"charges": "+2/0", "above_valence_band_eV": null, "below_conduction_band_eV": null}, {"charges": "0/-1", "above_valence_band_eV": 0.93, "below_conduction_band_eV": 5.91}]}, "ground_state": {"method": "r²SCAN", "program": "our DFT code", "energy_above_hull_meV_per_atom": 0, "magnetic_order": "none"}, "notes_on_the_results": {"notes": ["VASP then ran HSE06 on four of the defect's structures and on the perfect cell, with the atoms held. Those are the states that were stable in r²SCAN or might become so, with any other spin that lay lowest in PBEsol but that neither of the two could hold, and the hybrid hasn't tested any other charge. The valence-band top is the perfect cell's highest level, moved by r²SCAN's step from its k-point to the true top, and the gap of 6.8 eV is HSE06's by our DFT code. These values leave out spin–orbit coupling, which hardly changes the ground state's gap.", "The study in r²SCAN has these doubts. The closed shell at a charge of +1 came out unstable beside a stable open one, from whose structure it wasn't started. So a lower form or spin of it may have been missed, and its energy and levels aren't settled. By this method a hole also traps itself in the perfect crystal, by 0.85 eV, so no more than the rest of its depth binds it to the defect. The hybrid ran only on its structures, so a level beside a charge of +1 isn't settled here either.", "As the Fermi level rises through the gap, the defect's charge seems to go from +2 to 0, then −1. (+2/0) isn't settled, and came out 0.85 eV above the valence-band top and 6.00 eV below the conduction-band bottom. It takes more than one electron at once, but there the charge +1 lies 0.09 eV higher, so near that a negative U isn't shown. (0/−1) lies 0.93 eV above the valence-band top and 5.91 eV below the conduction-band bottom.", "Counting from the valence-band top, the study from r²SCAN's energies, in the same gap, has (+2/0) unsettled at 0.42 eV; (0/−1) at 1.53 eV. That study's energy at a charge of 0 isn't plain r²SCAN's, whose self-interaction tends to spread a carrier. The trapped hole's energy is taken from its orbital, as calculated in the same structure without that carrier. Not all of that study's levels are settled.", "At a charge of −1, it has 6 O at 2.04 to 2.26 Å, where Hf had 6 O at 2.02 to 2.22 Å. At a charge of 0, with one unpaired electron and 77% of the atoms' spin on one O, it has 6 O at 2.04 to 2.26 Å, where Hf had 6 O at 2.02 to 2.22 Å. At a charge of +2, with one unpaired electron and 62% of the atoms' spin on one O, it has 6 O at 1.97 to 2.26 Å, where Hf had 6 O at 2.02 to 2.22 Å, and lies 0.3 Å off the site, and one O atom has moved 1.8 Å off its site, and two O have formed a bond of 1.38 Å.", "At a charge of +2, HSE06 leaves a force of 1.5 eV/Å, net of any in the perfect cell, on an atom, so that state might gain up to some tenths of an eV by relaxing. With self-interaction taken out, the study in r²SCAN traps a hole 1.53 eV from the valence-band top, at a charge of 0. Methods can differ by half an eV or more on such a carrier, even on one structure.", "HSE06 often makes so wide a gap too narrow, by a few tenths of an eV or, in the widest, by over 2 eV, so levels may lie further from one edge or both than is given, and one just inside the true gap may be missed."]}, "run_times": {"this_property": ["Our DFT code, HSE06 single point with band energies (60 atoms, 8 k-points, bands at 2 k-points): 2.5 min on 32 vCPUs (AMD EPYC).", "Our DFT code, r²SCAN single point with band energies (60 atoms, 30 k-points, bands at 4 k-points): 24 s on 16 vCPUs (Intel Xeon).", "Our DFT code, r²SCAN DFPT Γ-point phonons, permittivity and Born charges with their ground state (60 atoms, 12 k-points, further k-points of its own for the field's response): 6.5 min on 16 vCPUs (Intel Xeon).", "pydefect, finite-size charge corrections, 30 runs: 2 to 4 s each on 4 vCPUs, summing to 76 s.", "Its runs, timed or not, include those on the perfect crystal, and the semilocal search for the defect's structures."]}}